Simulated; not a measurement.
{"formula": "Sn4Se3S", "space_group": "P2/c", "property": "orbital make-up of the electronic states", "method": {"name": "r²SCAN+rVV10, with Löwdin's projections of the states", "program": "our DFT code", "known_error": "In our tests on 61 crystals, our DFT code and VASP agreed within 0.05 eV on a centre and 1 point on a share nine times in ten, but another choice of orbitals often changes a share by 10 to 60% of itself, and typically moves a centre by 0.1 eV, or by 0.3 for an early metal's d and 0.7 for a metal's p."}, "notes": ["Our DFT code projects the states on free atoms' orbitals, made orthogonal by Löwdin's method, and our own script averages over energy, so counts and shares are approximate.", "A shell's centre is the mean energy of the middle 80% of its filled states, over all its element's atoms, and its marks are the means around their 10% and 90% points. Its count includes its share of the bonds, so a formally empty shell has one too.", "Energies are from the Fermi level, and states are counted down to −17 eV. A shell may have gaps between its marks, so its centre is a mean and needn't be a level. Weight in a distant band can pull a mark far out, and the centre too.", "Densities of states are of both spins, and are converged to about 5%, except beside narrow peaks and in dips. Those at the Fermi level are averaged over about 0.1 eV, so beside a steep edge they take in its tail.", "The rest of the states lies in shells that aren't named, such as most elements' outer s, or in no orbital, as between the atoms.", "These states are calculated without spin–orbit coupling, which would split Se 4p and Sn 5p.", "The remaining notes are on the crystal's structure and ground state.", "The ground state's two gaps alone don't show whether spin–orbit coupling has inverted the bands."], "caution": "The crystal's structure or ground state is in some doubt; see the notes after the results.", "structure": {"cell": {"a": 7.249, "b": 8.463, "c": 7.277, "beta": 109.71}, "sites": [["Sn", "4g", 0.2572, 0.1353, 0.0081], ["Sn", "4g", 0.2532, 0.3723, 0.4949], ["Se", "2e", 0, 0.1365, 0.25], ["Se", "2e", 0, 0.625, 0.25], ["Se", "2f", 0.5, 0.8743, 0.25], ["S", "2f", 0.5, 0.3597, 0.25]], "relaxed_in": "r²SCAN+rVV10", "starting_structure": "a calculated one from the Alexandria database"}, "values": {"filled_shells": {"Sn 5s": {"electrons_per_atom": 1.9, "centre_eV": -6.4, "lower_mark_eV": -9.4, "upper_mark_eV": -1.3}, "Sn 5p": {"electrons_per_atom": 1.7, "centre_eV": null, "lower_mark_eV": null, "upper_mark_eV": -1.6}, "Se 4p": {"electrons_per_atom": 4.5, "centre_eV": -3.72, "lower_mark_eV": -7.2, "upper_mark_eV": -1.4}, "S 3p": {"electrons_per_atom": 4.6, "centre_eV": -3.93, "lower_mark_eV": -7.2, "upper_mark_eV": -1.7}}, "states_at_the_fermi_level_per_eV_per_atom": 0.002, "mean_states_per_eV_per_atom_in_ranges_from_the_fermi_level": {"−1.5 to 0 eV": 0.31, "−0.3 to 0 eV": 0.025, "0 to 0.3 eV": 0.03, "0 to 1.5 eV": 0.36}, "shares_at_the_fermi_level_percent": {"Sn 5p": 53, "Se 4p": 15, "Sn 5s": 12, "S 3p": 4, "the rest": 16}, "states_at_the_fermi_level_per_eV_per_atom_of_its_element": {"Sn 5s": 0.0, "Sn 5p": 0.002, "Se 4p": 0.001, "S 3p": 0.001}}, "ground_state": {"method": "r²SCAN+rVV10", "program": "our DFT code", "energy_above_hull_meV_per_atom": 58, "magnetic_order": "none"}, "notes_on_the_results": {"notes": ["Part of Sn 5p lies far down, among the s bands, which pull its lower mark down to −13.4 eV, and can pull its centre too, which comes out at −4.90 eV, so neither is given as a value.", "Within 1.5 eV of the Fermi level the density of states, per eV and atom and averaged over about 0.1 eV, is highest (0.68) at +1.30 eV. Within 1.5 eV of the Fermi level it is lowest (0.002) at the Fermi level.", "The remaining notes are on the crystal's structure and ground state.", "Started from a learned potential's guess instead, DFT relaxes the crystal into another form, with space group P2/c and 26.54 Å³ per atom, which is 4 meV per atom lower.", "Another structure of this formula, one from OQMD in space group Pm, lies 54 meV per atom below the crystal.", "The ground state's bands, in r²SCAN+rVV10, touch or overlap only slightly, and that functional can close a real gap."]}, "run_times": {"this_property": ["Our DFT code, r²SCAN+rVV10 single point with density of states (16 atoms, 100 k-points, 800-point k-mesh for the density of states): 83 s on 16 vCPUs (AMD EPYC)."]}}